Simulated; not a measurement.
{"material": "amorphous SiO₂/largely crystalline HfO₂ with an oxide layer of 50% Ti and 50% U", "family": "dipole layers between amorphous silica and largely crystalline hafnia", "design": {"dopant": "U", "codopant": "Ti", "share": 50}, "added_cations_1e14_per_cm2": {"Ti": 3.63, "U": 3.63}, "method": "Learned potentials made this structure. NEP89 quenched the two films, and PET-MAD relaxed them, and then, with every mass set to 25 u, melted the middle of the stack at 5000 K, held it at 3200 K for 4.5 ps, cooled it to 1400 K in 9 ps and then to 100 K, and relaxed it. r²SCAN at 500 eV (PAW, Γ point, dipole correction) then relaxed it for up to 12 steps, towards 0.12 eV/Å. Atoms tagged 0 stayed where the potentials put them, and those tagged 2 moved as one body. The undoped stacks' and crystalline oxides' values were calculated beforehand in the DFT code, with the same PAW files. A threshold shift is the vacuum step of a blank, which is the same stack with a layer of HfO₂, less this stack's.", "check_against_measurements": "This method missed its check: for six elements, differences between mean shifts were 0.32 V off, where 0.25 was allowed and predicting no change gives 0.44. That supports a large change's direction, and not its size. The other quantities are unchecked. Measured with Ti alone, in other stacks: about +0.25 V for 1 nm of its oxide (Maeng et al., Applied Physics Letters 96, 082905, 2010). No measured shift was compared for U.", "limits": "There is no silicon channel, gate metal or fixed charge, and the layer was put at the interface by hand. The potentials have no explicit long-range electrostatics. PET-MAD's energies favour large dipoles more than r²SCAN's do, so it probably exaggerates differences between layers. The slab's free faces can set its gap. The melt's height is fixed by an assumed volume for each oxide, which the added thickness mostly repeats.", "note": "This is one small glass. Its step scatters from glass to glass by 0.6 to 1.2 V, depending on the layer, so only the mean of many is a prediction. A state's shares are as the DFT code divides it among the atoms, and another division would give other shares.", "zero_of_the_shifts": "The blank only adds HfO₂ to HfO₂, which should shift nothing, yet its vacuum step lies 0.26 ± 0.05 V from that of the stack with no layer, for an unknown cause. So the zero of these shifts is unsure by about that much, and those from the blank were mostly more negative than the measured ones. This layer's mean shift is negative from the blank and positive from the stack with no layer, so the calculation doesn't show which way it moves a threshold.", "threshold_shift_of_all_cells_V": {"mean": -0.193, "standard_error": 0.068, "cells": 116, "mean_from_the_stack_with_no_layer": 0.072}, "r2SCAN": {"vacuum_step_hafnia_less_silica_eV": -1.247, "slab_gap_eV": 1.903, "highest_filled_state_shares": {"O": 0.94, "Si": 0.0, "Hf": 0.04, "U": 0.02, "Ti": 0.0}, "lowest_empty_state_shares": {"O": 0.09, "Si": 0.0, "Hf": 0.0, "U": 0.91, "Ti": 0.0}, "threshold_shift_V": 0.473, "largest_force_left_eV_per_angstrom": 0.112, "dopants": {"Ti": {"effective_coordination_number": 5.17, "oxygen_bond_angstrom": 1.942, "share_of_its_oxygens_on_Si": 0.1, "share_of_its_oxygens_on_Hf": 0.86}, "U": {"effective_coordination_number": 5.01, "oxygen_bond_angstrom": 2.042, "share_of_its_oxygens_on_Si": 0.29, "share_of_its_oxygens_on_Hf": 0.67}}, "Si_O_Si_bridges": 42, "oxygens_on_one_Si": 12, "O_O_bonds": 0}, "structure_from_the_learned_potentials": {"cell_angstrom": [10.5, 10.5, 30.0], "elements": "O O O O O O Si O O O O Si O Si O O O O O O Si Si O O O Si O O Si Si O O Si O O O Si Si O O O Si O Si O Si O O O O O Si Si Si O O Si Si O Si O Si O Si O O O Si O O O Si O O O Hf O O O Hf Hf Hf O O O Hf Hf O O O O O O O O O O O Hf O O Hf O Hf O Hf O O Hf Hf O O Hf O O Hf Hf Hf O O O O O Hf Hf Hf O O O O O O Hf O O O Hf Hf O O Hf Hf O O O O O O U O O U O O U Ti O O O O Ti O O O O O O Ti O Ti U O", "tags": "1000110101101101010001000110101111010011010010111001100011011011001000101211222212112122121222211111122121122121211221122221211112122112111222121111111111111111111111111111", "positions_angstrom": [[5.714, 5.747, 15.59], [0.661, 9.747, 8.284], [6.392, 0.08, 6.02], [7.056, 6.276, 7.909], [9.633, 1.213, 12.11], [6.502, 4.495, 9.738], [3.548, 4.322, 8.531], [0.033, 9.21, 12.036], [1.014, 5.761, 5.662], [2.009, 8.75, 10.339], [5.67, 6.249, 11.6], [2.032, 4.522, 5.96], [5.277, 3.774, 11.9], [7.493, 9.106, 9.791], [0.21, 8.219, 6.166], [8.78, 2.17, 9.604], [8.786, 9.761, 7.009], [3.944, 5.187, 9.863], [6.623, 9.384, 8.434], [3.448, 2.837, 9.179], [7.683, 5.137, 8.84], [5.954, 7.735, 12.14], [4.848, 4.446, 7.562], [6.923, 8.059, 6.084], [3.56, 4.6, 5.309], [9.763, 6.871, 9.459], [6.44, 2.854, 14.228], [0.083, 6.417, 8.073], [1.659, 10.079, 9.512], [8.781, 2.547, 8.034], [6.413, 8.477, 10.784], [3.531, 6.022, 13.988], [3.26, 7.546, 13.517], [4.521, 8.223, 12.75], [0.452, 0.403, 5.906], [1.639, 0.446, 13.113], [10.4, 6.648, 6.463], [6.131, 1.59, 6.587], [4.025, 3.068, 15.214], [4.393, 0.766, 14.119], [1.228, 3.154, 5.512], [10.424, 4.568, 16.0], [7.602, 1.926, 7.146], [0.953, 1.858, 6.472], [0.269, 6.91, 10.697], [5.069, 4.354, 5.955], [8.74, 5.713, 9.89], [7.976, 10.447, 10.543], [7.345, 2.26, 11.792], [2.431, 1.623, 7.082], [10.278, 2.245, 7.527], [0.48, 0.305, 12.018], [8.445, 1.419, 10.997], [3.51, 1.493, 8.274], [5.62, 2.829, 5.635], [5.017, 1.381, 7.74], [1.061, 8.066, 11.461], [6.657, 3.401, 12.702], [8.871, 6.285, 5.976], [5.305, 4.94, 10.763], [0.969, 0.647, 10.502], [7.275, 6.494, 6.318], [7.519, 4.691, 13.19], [10.276, 1.662, 15.839], [2.263, 4.556, 7.572], [8.531, 4.134, 7.902], [8.834, 8.226, 9.404], [10.399, 9.663, 6.839], [6.222, 5.468, 5.563], [3.064, 0.186, 9.083], [1.957, 7.413, 12.586], [7.186, 9.444, 6.899], [7.601, 5.831, 17.316], [3.97, 10.118, 24.679], [4.067, 8.82, 20.246], [7.506, 4.147, 18.477], [9.207, 2.472, 22.678], [7.467, 7.678, 24.634], [7.472, 10.121, 24.682], [5.718, 3.719, 24.262], [5.79, 1.628, 15.729], [7.469, 1.061, 23.157], [2.35, 0.74, 19.024], [2.153, 5.926, 19.286], [3.968, 2.425, 24.629], [9.169, 7.23, 16.918], [3.973, 6.305, 23.156], [9.22, 10.441, 22.868], [0.779, 3.493, 19.937], [3.967, 4.868, 24.687], [0.511, 1.314, 21.164], [2.213, 2.465, 22.676], [0.473, 4.865, 24.691], [9.215, 7.719, 22.676], [5.722, 10.442, 22.864], [8.956, 4.374, 19.96], [7.1, 8.003, 13.258], [4.053, 6.433, 21.005], [4.051, 10.067, 18.565], [7.32, 6.847, 20.908], [0.74, 7.316, 16.626], [5.722, 8.97, 24.254], [5.716, 2.469, 22.674], [2.223, 2.138, 20.534], [7.468, 4.87, 24.691], [0.591, 10.179, 18.43], [9.614, 3.168, 15.639], [0.463, 2.423, 24.632], [9.217, 3.72, 24.266], [5.696, 7.316, 17.079], [5.721, 5.19, 22.872], [6.746, 0.126, 14.421], [7.47, 6.308, 23.162], [3.485, 6.596, 16.643], [9.346, 9.14, 17.824], [2.223, 8.967, 24.254], [0.474, 6.302, 23.159], [7.351, 4.662, 15.217], [9.562, 0.543, 19.506], [2.229, 7.714, 22.67], [7.462, 2.427, 24.634], [3.977, 7.676, 24.627], [9.221, 5.193, 22.879], [9.292, 7.849, 20.576], [3.969, 1.056, 23.154], [9.34, 2.352, 20.462], [1.642, 9.985, 16.467], [1.315, 1.847, 15.302], [7.454, 1.546, 21.068], [0.478, 7.673, 24.626], [7.967, 9.408, 20.403], [2.221, 5.187, 22.869], [9.22, 8.972, 24.259], [9.41, 0.581, 15.012], [4.372, 8.839, 16.999], [0.471, 10.114, 24.685], [5.586, 2.276, 20.569], [2.246, 7.688, 20.39], [5.945, 4.003, 19.612], [2.218, 10.439, 22.865], [0.469, 1.055, 23.159], [2.219, 3.719, 24.262], [0.396, 6.419, 21.04], [5.722, 7.718, 22.67], [7.36, 8.148, 16.228], [10.379, 4.75, 17.62], [5.227, 6.377, 18.849], [4.164, 0.885, 16.716], [3.573, 4.835, 15.716], [2.238, 8.66, 18.482], [3.74, 4.225, 17.737], [7.674, 10.431, 18.741], [9.282, 5.607, 15.426], [2.862, 8.552, 14.745], [2.771, 0.462, 14.984], [2.284, 8.116, 16.61], [9.542, 6.779, 18.913], [3.96, 1.172, 21.109], [8.082, 2.277, 18.762], [0.529, 8.911, 20.286], [3.876, 5.047, 19.347], [6.723, 3.301, 16.663], [5.6, 0.803, 19.151], [3.673, 3.59, 20.438], [7.116, 0.48, 16.948], [10.429, 1.282, 17.372], [9.544, 8.296, 14.886], [5.634, 7.521, 20.385], [1.426, 4.658, 15.482], [0.178, 5.173, 19.413], [8.154, 9.423, 14.511], [6.239, 8.612, 18.772]]}, "structure_after_r2SCAN": {"cell_angstrom": [10.5, 10.5, 30.0], "elements": "O O O O O O Si O O O O Si O Si O O O O O O Si Si O O O Si O O Si Si O O Si O O O Si Si O O O Si O Si O Si O O O O O Si Si Si O O Si Si O Si O Si O Si O O O Si O O O Si O O O Hf O O O Hf Hf Hf O O O Hf Hf O O O O O O O O O O O Hf O O Hf O Hf O Hf O O Hf Hf O O Hf O O Hf Hf Hf O O O O O Hf Hf Hf O O O O O O Hf O O O Hf Hf O O Hf Hf O O O O O O U O O U O O U Ti O O O O Ti O O O O O O Ti O Ti U O", "tags": "1000110101101101010001000110101111010011010010111001100011011011001000101211222212112122121222211111122121122121211221122221211112122112111222121111111111111111111111111111", "positions_angstrom": [[5.503, 5.346, 15.634], [0.661, 9.747, 8.284], [6.392, 0.08, 6.02], [7.056, 6.276, 7.909], [9.609, 1.173, 12.083], [6.501, 4.451, 9.712], [3.548, 4.322, 8.531], [0.025, 9.129, 11.987], [1.014, 5.761, 5.662], [2.021, 8.707, 10.305], [5.711, 6.136, 11.608], [2.032, 4.522, 5.96], [5.212, 3.667, 11.84], [7.469, 9.054, 9.789], [0.21, 8.219, 6.166], [8.766, 2.136, 9.598], [8.786, 9.761, 7.009], [3.944, 5.186, 9.862], [6.623, 9.384, 8.434], [3.448, 2.837, 9.179], [7.683, 5.137, 8.84], [5.936, 7.634, 12.118], [4.848, 4.446, 7.562], [6.923, 8.059, 6.084], [3.56, 4.6, 5.309], [9.75, 6.84, 9.45], [6.262, 2.608, 14.177], [0.083, 6.417, 8.073], [1.669, 10.057, 9.507], [8.781, 2.547, 8.034], [6.373, 8.412, 10.772], [3.437, 5.827, 13.948], [3.215, 7.369, 13.5], [4.51, 8.056, 12.798], [0.452, 0.403, 5.906], [1.531, 0.339, 13.167], [10.4, 6.648, 6.463], [6.131, 1.59, 6.587], [3.849, 2.761, 15.192], [4.193, 0.494, 14.09], [1.228, 3.154, 5.512], [10.294, 4.284, 15.946], [7.602, 1.926, 7.146], [0.953, 1.858, 6.472], [0.282, 6.848, 10.66], [5.069, 4.354, 5.955], [8.728, 5.693, 9.905], [7.972, 10.382, 10.536], [7.28, 2.148, 11.761], [2.431, 1.623, 7.082], [10.278, 2.245, 7.527], [0.421, 0.228, 12.006], [8.422, 1.358, 10.972], [3.51, 1.493, 8.274], [5.62, 2.829, 5.635], [5.017, 1.381, 7.74], [1.068, 8.007, 11.41], [6.542, 3.232, 12.685], [8.871, 6.285, 5.976], [5.302, 4.866, 10.737], [0.991, 0.598, 10.532], [7.275, 6.494, 6.318], [7.398, 4.491, 13.257], [10.075, 1.384, 15.865], [2.263, 4.556, 7.572], [8.531, 4.134, 7.902], [8.813, 8.186, 9.395], [10.399, 9.663, 6.839], [6.222, 5.468, 5.563], [3.064, 0.186, 9.083], [1.95, 7.322, 12.524], [7.186, 9.444, 6.899], [7.44, 5.403, 17.276], [3.724, 9.689, 24.652], [3.838, 8.419, 20.226], [7.249, 3.746, 18.461], [8.96, 2.042, 22.65], [7.22, 7.249, 24.606], [7.226, 9.691, 24.655], [5.471, 3.29, 24.234], [5.635, 1.314, 15.667], [7.222, 0.631, 23.129], [2.088, 0.39, 18.998], [1.942, 5.546, 19.281], [3.721, 1.996, 24.602], [8.972, 6.862, 16.923], [3.726, 5.876, 23.128], [8.973, 10.012, 22.841], [0.54, 3.114, 19.936], [3.72, 4.439, 24.66], [0.262, 0.914, 21.132], [1.966, 2.036, 22.649], [0.226, 4.436, 24.664], [8.968, 7.29, 22.649], [5.475, 10.013, 22.837], [8.73, 3.966, 19.873], [7.099, 7.886, 13.222], [3.841, 6.022, 20.974], [3.776, 9.716, 18.626], [7.086, 6.412, 20.892], [0.546, 6.996, 16.618], [5.475, 8.541, 24.227], [5.469, 2.039, 22.646], [1.97, 1.763, 20.533], [7.221, 4.44, 24.664], [0.353, 9.82, 18.426], [9.429, 2.897, 15.648], [0.216, 1.994, 24.605], [8.97, 3.29, 24.239], [5.451, 6.974, 17.097], [5.474, 4.76, 22.844], [6.545, -0.12, 14.361], [7.223, 5.879, 23.134], [3.278, 6.286, 16.608], [9.096, 8.792, 17.801], [1.976, 8.538, 24.227], [0.227, 5.873, 23.132], [7.216, 4.334, 15.25], [9.302, 0.132, 19.511], [1.982, 7.285, 22.642], [7.215, 1.997, 24.607], [3.73, 7.246, 24.6], [8.974, 4.764, 22.852], [9.054, 7.473, 20.569], [3.722, 0.627, 23.127], [9.092, 1.966, 20.451], [1.458, 9.681, 16.481], [1.14, 1.586, 15.421], [7.209, 1.142, 21.047], [0.231, 7.244, 24.599], [7.684, 9.001, 20.425], [1.974, 4.758, 22.842], [8.974, 8.542, 24.232], [9.255, 0.348, 14.944], [4.14, 8.502, 17.075], [0.224, 9.685, 24.658], [5.333, 1.874, 20.556], [2.004, 7.292, 20.376], [5.684, 3.6, 19.586], [1.971, 10.01, 22.838], [0.222, 0.626, 23.132], [1.972, 3.289, 24.234], [0.157, 6.012, 21.007], [5.475, 7.288, 22.642], [7.132, 7.744, 16.217], [10.333, 4.436, 17.568], [5.022, 5.981, 18.831], [3.997, 0.567, 16.661], [3.395, 4.549, 15.639], [1.983, 8.303, 18.488], [3.523, 3.902, 17.673], [7.444, 10.047, 18.738], [9.146, 5.328, 15.407], [2.756, 8.321, 14.758], [2.6, 0.228, 15.012], [2.078, 7.822, 16.59], [9.323, 6.404, 18.9], [3.712, 0.754, 21.064], [7.789, 1.854, 18.763], [0.281, 8.52, 20.284], [3.67, 4.647, 19.32], [6.574, 2.908, 16.64], [5.374, 0.396, 19.133], [3.436, 3.188, 20.411], [6.917, 0.065, 16.872], [10.142, 0.928, 17.385], [9.362, 8.082, 15.021], [5.424, 7.106, 20.389], [1.266, 4.371, 15.341], [-0.014, 4.796, 19.382], [7.938, 9.179, 14.689], [6.077, 8.175, 18.753]]}, "run_times": ["melt and quench of 2 cells with the learned potential PET-MAD, 64 runs (172 atoms): 2,239 to 7,518 s each on 4 vCPUs (AMD EPYC, Intel Xeon).", "r²SCAN relaxation, 127 runs (172 atoms): 419 to 7,161 s each on 16 vCPUs (AMD EPYC, Intel Xeon).", "HSE06 single point, 3 runs (172 atoms): 728 to 854 s each on 16 vCPUs (AMD EPYC)."]}